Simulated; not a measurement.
{"formula": "CaLa2Se3", "space_group": "P-3m1", "property": "relaxed structure and formation energy", "method": {"name": "r²SCAN+rVV10", "program": "dft"}, "notes": ["A learned potential took the relaxation's first steps, and DFT finished it. No distortion of lower symmetry was looked for, except any that an order of spins or orbitals brings, so the crystal may be unstable against one.", "The hull is built from a list of measured and predicted phases of these elements, in the same method. Most of those were relaxed by a learned potential and then loosely by DFT, which in a few left the potential's cell as it was.", "The states at the Fermi level are averaged over about 0.1 eV.", "A label such as Se1 counts that element's sites, in the structure's order.", "The formation energy is relative to fcc Ca, double hcp La and trigonal Se.", "Our list of phases has no other structure of this formula, so none was compared."], "structure": {"cell": {"a": 4.256, "c": 10.479}, "sites": [["Ca", "1a", 0, 0, 0], ["La", "2d", "1/3", "2/3", 0.3378], ["Se", "1b", 0, 0, 0.5], ["Se", "2d", "1/3", "2/3", 0.8422]], "relaxed_in": "r²SCAN+rVV10", "before_relaxation": {"source": "a calculated one from the Open Quantum Materials Database", "space_group": "P-3m1", "cell": {"a": 4.27, "c": 10.548}, "sites": [["Ca", "1a", 0, 0, 0], ["La", "2d", "1/3", "2/3", 0.3382], ["Se", "1b", 0, 0, 0.5], ["Se", "2d", "1/3", "2/3", 0.8405]]}}, "values": {"formation_energy_eV_per_atom": -2.273, "energy_above_hull_meV_per_atom": 22, "cohesive_energy_eV_per_atom": 5.4, "band_gap_eV": 0.0, "states_at_fermi_level_per_eV_per_atom": 0.39, "unenhanced_sommerfeld_coefficient_mJ_per_K2_per_mol_of_atoms": 0.92, "density_g_per_cm3": 5.6, "volume_Å3_per_atom": 27.4, "magnetic_order": "none", "dimensions_of_bonding": 3, "is_polar": false, "nearest_neighbours_Å": {"Ca–Se": 2.96, "La–Se": 2.99}, "neighbours": {"Ca": "6 Se at 2.96 Å [CaSe₆ octahedron]", "La": "6 Se (3 at 2.99 and 3 at 3.10 Å) [LaSe₆ octahedron]", "Se1": "6 La at 2.99 Å", "Se2": "3 Ca at 2.96 Å and 3 La at 3.10 Å"}, "lowest_mixture_of_other_formulas": [{"formula": "LaSe", "space_group": "Fm-3m", "share_of_atoms": 0.667, "formation_energy_eV_per_atom": -2.274, "structure_is_from": "the Materials Project"}, {"formula": "CaSe", "space_group": "Fm-3m", "share_of_atoms": 0.333, "formation_energy_eV_per_atom": -2.337, "structure_is_from": "the Materials Project"}], "energy_above_that_mixture_meV_per_atom": 22}, "notes_on_the_results": {"notes": ["Through its 6 Se, Ca shares edges with 6 Ca and 6 La, and corners with 6 La. Through its 6 Se, La shares edges with 3 Ca and 9 La, and corners with 3 Ca and 3 La (La–Se–La 180°).", "The relaxed crystal is itself among the listed phases, one from OQMD.", "No lower state came from starting with parallel or opposed spins."], "on_the_method": {"known_error": "On compounds with a large volume per atom in our tests, it missed measured formation enthalpies by 0.06 eV per atom and volumes by 1.7% on average. Its competing phases and elements may have used any of our builds. Put on one zero, their energies agreed within 0.13 meV per atom in nine of ten, but about one magnetic run in fifty ended in another state."}}, "run_times": {"relaxation_and_ground_state": ["The learned potential PET-MAD, first guess at the structure, which DFT may not use (6 atoms): 13 s on 4 vCPUs (AMD EPYC).", "r²SCAN+rVV10 single point, 8 runs (6 atoms): from 7 s (256 k-points, light settings) to 17 s (243 k-points, spin-polarised, light settings) on 4 vCPUs (AMD EPYC), summing to 92 s.", "r²SCAN+rVV10 single point, 4 runs (12 atoms, 128 k-points, spin-polarised, light settings): 8 to 10 s each on 16 vCPUs (AMD EPYC), summing to 38 s.", "r²SCAN+rVV10 relaxation (6 atoms, 243 k-points, 4 steps): 7 s on 16 vCPUs (AMD EPYC).", "r²SCAN+rVV10 single point with band energies (6 atoms, 243 k-points, bands at 192 k-points): 8 s on 16 vCPUs (AMD EPYC).", "Together these used 21 vCPU-minutes."]}}